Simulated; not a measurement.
{"formula": "CaPt3Sn2", "space_group": "P6/mmm", "property": "orbital make-up of the electronic states", "method": {"name": "r²SCAN, with Löwdin's projections of the states", "program": "our DFT code", "known_error": "In our tests on 61 crystals, our DFT code and VASP agreed within 0.05 eV on a centre and 1 point on a share nine times in ten, but another choice of orbitals often changes a share by 10 to 60% of itself, and typically moves a centre by 0.1 eV, or by 0.3 for an early metal's d and 0.7 for a metal's p."}, "notes": ["Our DFT code projects the states on free atoms' orbitals, made orthogonal by Löwdin's method, and our own script averages over energy, so counts and shares are approximate.", "A shell's centre is the mean energy of the middle 80% of its filled states, over all its element's atoms, and its marks are the means around their 10% and 90% points. Its count includes its share of the bonds, so a formally empty shell has one too.", "Energies are from the Fermi level, and states are counted down to −12 eV, or −17 for Sn 5s and Sn 5p. A shell may have gaps between its marks, so its centre is a mean and needn't be a level. Weight in a distant band can pull a mark far out, and the centre too.", "Densities of states are of both spins, and are converged to about 5%, except beside narrow peaks and in dips. Those at the Fermi level are averaged over about 0.1 eV, so beside a steep edge they take in its tail.", "The rest of the states lies in shells that aren't named, such as most elements' outer s, or in no orbital, as between the atoms. Most metals' empty p shells aren't projected on, so their neighbours' counts and shares take in part of that weight.", "The empty d shell of Ca is projected on for the shares, and not for the counts.", "The d shell of Ca is wide enough to take in part of the neighbours' states, so its weight at the Fermi level can be too high.", "These states are calculated without spin–orbit coupling, which would split Pt 5d and Sn 5p."], "values": {"filled_shells": {"Pt 5d": {"electrons_per_atom": 9.1, "centre_eV": -3.67, "lower_mark_eV": -5.7, "upper_mark_eV": -1.9}, "Sn 5s": {"electrons_per_atom": 1.4, "centre_eV": -8.57, "lower_mark_eV": -10.9, "upper_mark_eV": -2.6}, "Sn 5p": {"electrons_per_atom": 2.9, "centre_eV": -4.33, "lower_mark_eV": -7.5, "upper_mark_eV": -0.9}}, "states_at_the_fermi_level_per_eV_per_atom": 0.61, "mean_states_per_eV_per_atom_in_ranges_from_the_fermi_level": {"−1.5 to 0 eV": 0.35, "−0.3 to 0 eV": 0.52, "0 to 0.3 eV": 0.55, "0 to 1.5 eV": 0.42}, "shares_at_the_fermi_level_percent": {"Pt 5d": 45, "Sn 5p": 26, "Ca 3d": 9, "Sn 5s": 4, "the rest": 16}, "states_at_the_fermi_level_per_eV_per_atom_of_its_element": {"Ca 3d": 0.33, "Pt 5d": 0.55, "Sn 5s": 0.072, "Sn 5p": 0.48}}, "structure": {"cell": {"a": 5.77, "c": 4.264}, "sites": [["Ca", "1a", 0, 0, 0], ["Pt", "3g", 0.5, 0, 0.5], ["Sn", "2c", "1/3", "2/3", 0]], "relaxed_in": "r²SCAN", "starting_structure": "a calculated one from the Alexandria database"}, "ground_state": {"method": "r²SCAN", "program": "our DFT code", "energy_above_hull_meV_per_atom": 169, "magnetic_order": "none"}, "notes_on_the_results": {"notes": ["Within 1.5 eV of the Fermi level the density of states, per eV and atom and averaged over about 0.1 eV, is highest (0.66) at +0.05 eV. It stays above half of that from −0.38 to +0.28 eV. Within 1.5 eV of the Fermi level it is lowest (0.19) at −0.65 eV."]}, "run_times": {"this_property": ["Our DFT code, r²SCAN single point with density of states, 2 runs (6 atoms, 392 k-points, 2,704-point k-mesh for the density of states): 35 to 36 s each on 4 vCPUs (Intel Xeon).", "Of these, the runs added for the analysis of the shells (methods run: r²SCAN) used 2.4 vCPU-minutes.", "Of these, the runs added for the analysis of the Fermi level (methods run: r²SCAN) used 2.3 vCPU-minutes.", "A calculation may also rest on runs that weren't added for it."]}}